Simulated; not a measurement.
{"formula": "MgInSn2", "space_group": "P4/mmm", "property": "optical response and colour of a metal", "method": {"name": "r²SCAN", "program": "dft", "known_error": "In our tests on 21 metals, its reflectance near 633 nm missed the measured one by 4 percentage points in the median, but by 19 to 28 in copper, TiN and AuAl₂, and in an earlier test by 38 in VN."}, "notes": ["The spectrum is that of independent particles, without local fields or spin–orbit coupling. The free electrons' damping isn't calculated, but taken as 0.1 eV. The transitions between bands are smeared by 0.1 eV, and their lifetimes, which would smooth peaks and dips, are left out.", "A reflectance is a flat surface's at normal incidence, and the colour is that of its mirror reflection in daylight. They and ε are means over polarisations. The film is free-standing and has that mean ε, and the sunlight is AM1.5G. The sphere is far smaller than the wavelength, and a value for a range is a mean over photon energy.", "The lowest plasmon is taken as the first energy at which ε₁ rises through zero with an ε₂ under 2, or under 5 if that zero is sharp. The strongest peak of energy loss can lie far higher. Over 8 eV ε₁ often grazes zero, so the plasmon can be many eV wide, and another zero could have counted. Its energy hasn't been tested against measurement.", "The remaining notes are on the crystal's structure and ground state.", "r²SCAN puts grey tin, the reference for Sn, about 0.1 eV per atom too far below white tin, the metal (against the real difference in Mehl et al., arXiv:2010.07168). So a metal's formation energy can be about 0.1 eV too high for each Sn atom, as our fit to measured intermetallics also finds, with a wide scatter. That changes its energy above the hull only where elemental Sn is a competing phase."], "structure": {"cell": {"a": 3.345, "c": 9.069}, "sites": [["Mg", "1a", 0, 0, 0], ["In", "1b", 0, 0, 0.5], ["Sn", "2h", 0.5, 0.5, 0.2281]], "relaxed_in": "r²SCAN", "starting_structure": "a calculated one from the Alexandria database"}, "values": {"unscreened_plasma_energy_of_free_electrons_eV": 8.58, "least_unscreened_plasma_energy_over_polarisations_eV": 7.58, "polarisation_of_plasmon_and_onset": "across c", "lowest_plasmon_eV": 12.45, "interband_onset_eV": null, "reflectance_percent": {"450 nm": 84, "550 nm": 84, "633 nm": 82, "650 nm": 82}, "permittivity_at_633_nm": {"ε1": -33, "ε2": 29}, "interband_ε2": {"0.5 eV": 67, "0.75 eV": 55, "1 eV": 56, "1.25 eV": 44, "1.5 eV": 39, "2 eV": 27, "3 eV": 8.4, "5 eV": 1.9}, "plasmonic_quality_−ε1/ε2_at_633_nm": 1.2, "colour_CIELAB": {"L*": 93, "a*": -1, "b*": -1, "C*": 1}, "sunlight_absorbed_by_an_opaque_piece_percent": 16, "daylight_through_a_10_nm_film_percent": 12, "width_of_hyperbolic_range_eV": 0.0, "absorption_of_a_small_sphere_in_water_um2_per_um3": {"400 to 700 nm": 5.6, "700 to 1350 nm": 1.8}, "mean_interband_ε2_from_800_to_2500_nm": 51}, "ground_state": {"method": "r²SCAN", "program": "dft", "energy_above_hull_meV_per_atom": 114, "magnetic_order": "none"}, "notes_on_the_results": {"notes": ["The free electrons' plasma energy is 8.58 eV (9.0 across c and 7.6 along c). The plasmon is given for light polarised across c, where the crystal conducts best. With the transitions between bands, the lowest plasmon lies at 12.45 eV, where that polarisation's ε₁ rises through zero and ε₂, with the free electrons' part, is 0.12.", "For light polarised across c, the ε₂ of the transitions between bands is already over 1 at 0.3 eV, the lowest energy that is looked at, so no onset is given. A clear window, in which it stays under 1 just above the plasmon, is looked for only where the plasmon lies under 5 eV.", "At 633 nm, depending on the polarisation, it reflects 85% across c and 76% along c, a contrast of 9 points.", "The absorption of a small sphere of it in water has no strong, clear peak between 0.5 and 5 eV, but rises to 74 μm² per μm³ by 5 eV. The sphere's plasmon needs ε₁ near −3.5 and a small ε₂.", "The remaining notes are on the crystal's structure and ground state.", "The crystal's relaxation began in space group Cmmm with 4 atoms in the primitive cell, and ended within 0.03 Å of the higher symmetry of space group P4/mmm."]}, "run_times": {"this_property": ["r²SCAN single point with independent-particle optics (4 atoms, 588 k-points, 29 empty bands, k·p interpolation between the k-points): 14 min on 4 vCPUs (AMD EPYC)."]}}